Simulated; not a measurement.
{"property": "XPS core-level shifts at a defect", "host": "monoclinic HfO₂", "formula": "HfO2", "space_group": "P2_1/c", "defect": "Si on a site of Hf next to an interstitial Li", "symbol": "Si_Hf–Li_i(-1)", "charge": -1, "series": ["Core-level shifts of Si in monoclinic HfO₂", "Core-level shifts of Li in monoclinic HfO₂", "Core-level shifts of the host's atoms around a guest on a site of Hf next to an interstitial Li in monoclinic HfO₂"], "method": "Every value is calculated by DFT, and not measured, in the plane-wave PAW program VASP 6.6.1. The cell has 144 sites, on a lattice from r²SCAN in our DFT code, with one mean-value k-point, a cutoff of 410 eV and the PAW files Hf_sv_GW, Li_GW, O and Si_GW. The start is the lowest state of this charge in an earlier search of many sites, shapes and spins, in r²SCAN and HSE06. Its relaxation is in the meta-GGA r²SCAN, as a closed shell. That state's bonds, charges and core levels are used to choose at most three atoms, within 5.5 Å of the defect. On that structure, r²SCAN, the screened hybrid HSE06 and the GGA PBEsol give each one's binding energy as the difference of two total energies (ΔSCF), without and with a whole core hole. Its electron leaves the cell, the valence electrons relax, and the atoms and the other core electrons are held. The hole has no spin, and there is no spin–orbit coupling. Such an energy holds a constant of the PAW file, so only its shift is given, from a reference in the same supercell. Our own code aligns each cell with the perfect one by its far atoms' core levels, and takes out the potential of a charged defect's images, as Kumagai and Oba's point charges (Phys. Rev. B 89, 195205) in the crystal's calculated static permittivity. Bader charges are from critic2, with the smooth valence density summed in the whole density's basins, so they can differ from all-electron ones. The warm-ups start from neutral atoms' density, which in a charged cell draws a harmless warning from VASP's mixer (BRMIX).", "definitions": "A positive shift is to a higher binding energy. It's that between two peaks of one sample, with one Fermi level, in the limit of few defects. A defect that moves the Fermi level also moves all the peaks together, which isn't counted. A charged defect's own potential is counted, with no screening by free carriers or by a nearby defect of the other sign. The initial-state part is from the Kohn–Sham core level in the ground state, and the screening part is the rest, which is negative where the electrons screen the hole better than at the reference. The final state is the one that an SCF with a closed shell reached, and there are no satellites, widths or intensities. Few atoms lie beside a dilute defect, so a shift doesn't show that its peak could be seen. A small v is a vacancy.", "lab_check": "This method missed its lab check, whose mark was a mean miss of 25%. On 36 shifts of a host's atom with one or two known bonds changed, r²SCAN's mean miss was 0.63 eV, or 56% of the measured shifts' mean size (59% in HSE06 and 52% in PBEsol). Of the 34 that were measured at 0.3 eV or more, it gave 33 the right sign and 1 almost no shift, but it gave the smaller shift of Si–H in silicon the wrong sign. All are lines of O, C, Si, Ge or As, so no metal's line was checked, and none was measured at a lone defect in a bulk crystal. They are of the same bond at a surface, at an interface or in a film, where its strain, screening and charge differ. Our shift was too large in 13 of the 14 where our defect was charged (mostly O–H), and too small in 15 of the 22 where it was neutral. On 6 shifts between two forms of a guest, mostly in heavily doped or implanted samples, r²SCAN's mean miss was 2.55 eV (89%), with every sign right. Most of that miss is from two shifts in SiO₂ between forms of opposite charge, which it made about 2.5 times too large.", "known_error": "In our tests in r²SCAN, a cell about twice as large moved 35 shifts at 16 charged defects by a mean 0.02 eV (1.5% of their mean size) and at most 0.08, and 12 shifts at 6 neutral ones by a mean 0.04 eV (6%) and at most 0.15, at a deep defect in silicon. A cutoff of 600 eV with harder PAW files for the light elements moved 20 shifts by a mean 0.01 eV (0.7%). Like atoms' core levels in the perfect cells differ by up to 0.04 eV, and mostly by under 0.01, so a shift of under 0.1 eV means little. Searching 61 defects again, with three times the random moves, found a lower state at 7 of their 183 stable charges (4%).", "notes": ["In our tests on a few gas molecules, the frozen core of this PAW file for Si made Si 2p shifts about 10% larger than all-electron ΔSCF's in PySCF with bonds to F or Cl, and about 20% with bonds to O."], "lines": [{"line": "Si 2p", "atom": "Si1", "which": "the defect's own Si", "neighbours_in_r²SCAN": "3 O at 1.71 to 1.77 Å and 1 Li at 2.21 Å", "Bader_charge_in_r²SCAN_e": 1.8, "against": "the line of Si_Hf(0) in the same crystal", "shift_eV": {"r²SCAN": -3.25, "HSE06": -3.28, "PBEsol": -2.91}, "agreement_between_methods": "The three methods agree on the sign. They span 0.37 eV, or 12% of their mean size.", "parts_in_r²SCAN_eV": {"initial_state": -3.08, "screening": -0.17}, "alignment_and_images_included_in_r²SCAN_eV": -0.18, "reference_sites_in_r²SCAN": [{"neighbours": "4 O at 1.64 to 1.73 Å", "Bader_charge_e": 3.15}]}, {"line": "Li 1s", "atom": "Li2", "which": "the defect's own Li", "neighbours_in_r²SCAN": "5 O at 1.95 to 2.23 Å, 1 Si at 2.21 Å and 4 Hf at 2.65 to 2.81 Å", "Bader_charge_in_r²SCAN_e": 0.82, "against": "the line of Li_Hf(-3) in the same crystal", "shift_eV": {"r²SCAN": -0.71, "HSE06": -0.81, "PBEsol": -0.7}, "agreement_between_methods": "The three methods agree on the sign. They span 0.11 eV, or 15% of their mean size.", "parts_in_r²SCAN_eV": {"initial_state": 0.28, "screening": -0.99}, "alignment_and_images_included_in_r²SCAN_eV": 0.47, "reference_sites_in_r²SCAN": [{"neighbours": "6 O at 1.94 to 2.52 Å", "Bader_charge_e": 0.89}]}, {"line": "O 1s", "atom": "O4", "which": "the O whose bonds the defect changes most, or one of several such, which is on or near a site of its own, 1.7 Å from the nearest part of the defect", "neighbours_in_r²SCAN": "1 Si at 1.71 Å and 2 Hf at 2.06 to 2.12 Å", "Bader_charge_in_r²SCAN_e": -1.47, "against": "the line of O on the same kind of site in the perfect crystal", "shift_eV": {"r²SCAN": 0.38, "HSE06": 0.34, "PBEsol": 0.36}, "shift_from_the_mean_line_of_all_its_sites_eV": {"r²SCAN": 0.14, "HSE06": 0.08, "PBEsol": 0.12}, "agreement_between_methods": "The three methods agree on the sign. They span 0.04 eV, or 11% of their mean size.", "parts_in_r²SCAN_eV": {"initial_state": 0.18, "screening": 0.2}, "alignment_and_images_included_in_r²SCAN_eV": -0.23, "reference_sites_in_r²SCAN": [{"share": 0.5, "neighbours": "4 Hf at 2.14 to 2.25 Å", "Bader_charge_e": -1.35, "shift_from_the_mean_eV": 0.24}, {"is_this_atom's": true, "share": 0.5, "neighbours": "3 Hf at 2.04 to 2.14 Å", "Bader_charge_e": -1.29, "shift_from_the_mean_eV": -0.24}]}], "structure_in_r²SCAN": {"shape": "One Si lies 0.69 Å from a 7-fold site of Hf, with 3 O at 1.71 to 1.77 Å and 1 Li at 2.21 Å. One Li lies between the sites, with 5 O at 1.95 to 2.23 Å, 1 Si at 2.21 Å and 4 Hf at 2.65 to 2.81 Å. Those two atoms are 2.21 Å apart.", "largest_force_eV_per_Å": 0.03, "triplet_above_the_closed_shell_at_this_structure_and_k_point_eV": 1.89, "nearest_and_most_shifted_atoms": {"columns": "atom, x, y and z (Å from the defect's middle), Bader charge (e), and initial-state shift (eV; Hf 4f, Li 1s, O 1s and Si 2p) from its own site in the perfect crystal, or for one of the defect's own atoms from its reference", "rows": ["Si1 -1.077 0.142 -0.217 +1.80 -3.08", "Li2 1.077 -0.142 0.217 +0.82 +0.28", "O3 -1.700 1.483 0.635 -1.47 +0.01", "O4 -2.399 -0.931 -0.322 -1.47 +0.18", "O5 -1.313 0.723 -1.871 -1.45 +0.13", "O6 0.874 1.116 1.691 -1.35 -0.70", "O7 1.346 1.196 -1.188 -1.35 -0.70", "O8 0.406 -1.631 1.488 -1.31 -0.76", "O9 2.931 -1.028 -0.282 -1.33 -0.23", "O10 0.866 -1.728 -1.339 -1.31 -0.69", "Hf11 1.814 -2.678 0.370 +2.63 -0.33", "Hf12 2.235 -0.462 -2.276 +2.63 -0.40", "Hf13 1.784 2.560 0.342 +2.63 -0.35", "Hf14 1.374 -0.481 2.990 +2.62 -0.40", "Hf15 -2.986 -0.471 -2.309 +2.62 -0.12", "O16 3.548 1.510 0.620 -1.30 -0.23", "O17 2.670 -1.930 2.264 -1.29 -0.53"]}, "references": {"Li_Hf(-3)": "One Li lies on a 7-fold site of Hf, with 6 O at 1.94 to 2.52 Å.", "Si_Hf(0)": "One Si lies 0.52 Å from a 7-fold site of Hf, with 4 O at 1.64 to 1.73 Å."}, "primitive_cell_Å": ["5.1136 0.0000 -0.0068", "0.0000 5.1816 0.0000", "-0.8647 0.0000 5.2237"], "supercell_matrix": [[-1, 2, -1], [1, 2, 1], [2, -1, -1]], "nearest_image_Å": 12.4}, "run_times": ["r²SCAN relaxation in VASP, with core levels and a triplet's single point, 3 runs (144 to 145 atoms): 533 to 807 s each on 16 vCPUs (AMD EPYC, Intel Xeon).", "r²SCAN relaxation of the perfect cell in VASP, with core levels and Bader charges (144 atoms): 341 s on 16 vCPUs (AMD EPYC).", "r²SCAN single point in VASP, and its Bader charges in critic2, 4 runs (144 to 145 atoms): 196 to 367 s each on 16 vCPUs (AMD EPYC, Intel Xeon).", "r²SCAN single points without a core hole and with each, in VASP, from a semilocal warm-up, 4 runs (144 to 145 atoms): 379 to 1,113 s each on 16 vCPUs (AMD EPYC, Intel Xeon).", "HSE06 single point without a core hole, in VASP, from a semilocal warm-up, 4 runs (144 to 145 atoms): 1,096 to 2,164 s each on 16 vCPUs (AMD EPYC, Intel Xeon).", "HSE06 single point with a core hole, in VASP, from a semilocal warm-up, 7 runs (144 to 145 atoms): 1,099 to 2,163 s each on 16 vCPUs (AMD EPYC, Intel Xeon).", "PBEsol single points without a core hole and with each, in VASP, from a semilocal warm-up, 4 runs (144 to 145 atoms): 199 to 698 s each on 16 vCPUs (AMD EPYC, Intel Xeon).", "PBEsol single point without a core hole, in VASP, from a semilocal warm-up (144 atoms): 222 s on 16 vCPUs (AMD EPYC)."]}